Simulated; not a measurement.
{"formula": "SnNb2O6", "space_group": "R3m", "property": "Raman spectrum", "method": {"name": "harmonic modes at Γ, from force constants, Born charges and Raman tensors by perturbation theory in r²SCAN, with Placzek's formula for a powder's areas at 532 nm and 300 K, off resonance", "program": "The DFT code, with our own scripts for the modes, their symmetries and their areas", "known_error": "In our tests on 40 insulators, half of 110 measured Raman lines were met within 1.4%, and nine in ten within 7%; the line of largest area was the one that is measured strongest in 8 of 10 crystals (whose spectra we took from memory), and no efficiency was set against a measured one."}, "notes": ["Strongest means of largest area. Widths aren't calculated, and a narrow line may stand taller.", "Only a few kinds of bond are examined in naming a mode's motion, so it may also stretch others.", "Polar modes are given at their transverse frequencies, with only the Raman area that is scattered within about 15 cm⁻¹ of those. Their longitudinal and oblique waves scatter at other frequencies, and are left out of the lines, the total and the shares.", "Stability away from Γ wasn't calculated.", "The values leave out spin–orbit coupling.", "The remaining notes are on the crystal's structure and ground state.", "The gap in r²SCAN is typically 20 to 30% too narrow, by our tests."], "caution": "Some of these results are doubtful; see the notes after them.", "values": {"lines_allowed_by_symmetry": 42, "strongest_line_cm-1": 648, "strongest_line_percent_of_area": 24, "strongest_line_efficiency_1e-9_per_cm_per_sr": 1600, "total_efficiency_1e-9_per_cm_per_sr": 6600, "lines": [{"frequency_cm-1": 33, "symmetry": "E", "area_percent_of_strongest": null, "kinetic_energy_and_motion": "Sn 92%"}, {"frequency_cm-1": 89, "symmetry": "E", "area_percent_of_strongest": 1, "kinetic_energy_and_motion": "Sn 84%"}, {"frequency_cm-1": 92, "symmetry": "A1", "area_percent_of_strongest": 2, "kinetic_energy_and_motion": "Sn 70%, O 17%"}, {"frequency_cm-1": 104, "symmetry": "E", "area_percent_of_strongest": 6, "kinetic_energy_and_motion": "Sn 47%, O 36%, Nb 18%"}, {"frequency_cm-1": 115, "symmetry": "E", "area_percent_of_strongest": 10, "kinetic_energy_and_motion": "O 68%, Sn 17%, Nb 15%"}, {"frequency_cm-1": 117, "symmetry": "A1", "area_percent_of_strongest": 2, "kinetic_energy_and_motion": "Sn 71%, O 22%"}, {"frequency_cm-1": 162, "symmetry": "A1", "area_percent_of_strongest": 7, "kinetic_energy_and_motion": "O 57%, Sn 32%"}, {"frequency_cm-1": 164, "symmetry": "E", "area_percent_of_strongest": 28, "kinetic_energy_and_motion": "O 68%, Nb 31%"}, {"frequency_cm-1": 169, "symmetry": "A1", "area_percent_of_strongest": 10, "kinetic_energy_and_motion": "Sn 56%, O 29%, Nb 16%"}, {"frequency_cm-1": 174, "symmetry": "E", "area_percent_of_strongest": 30, "kinetic_energy_and_motion": "O 63%, Nb 36%"}, {"frequency_cm-1": 194, "symmetry": "E", "area_percent_of_strongest": 25, "kinetic_energy_and_motion": "Nb 66%, O 26%"}, {"frequency_cm-1": 200, "symmetry": "A1", "area_percent_of_strongest": 17, "kinetic_energy_and_motion": "O 81%"}, {"frequency_cm-1": 204, "symmetry": "E", "area_percent_of_strongest": 5, "kinetic_energy_and_motion": "O 48%, Nb 45%"}, {"frequency_cm-1": 213, "symmetry": "A1", "area_percent_of_strongest": 5, "kinetic_energy_and_motion": "O 90%"}, {"frequency_cm-1": 230, "symmetry": "E", "area_percent_of_strongest": "<1", "kinetic_energy_and_motion": "O 57%, Nb 38%"}, {"frequency_cm-1": 245, "symmetry": "E", "area_percent_of_strongest": 2, "kinetic_energy_and_motion": "O 66%, Nb 33%"}, {"frequency_cm-1": 247, "symmetry": "A1", "area_percent_of_strongest": "<1", "kinetic_energy_and_motion": "O 57%, Nb 42%"}, {"frequency_cm-1": 256, "symmetry": "E", "area_percent_of_strongest": 2, "kinetic_energy_and_motion": "O 88%"}, {"frequency_cm-1": 267, "symmetry": "E", "area_percent_of_strongest": 22, "kinetic_energy_and_motion": "O 51%, Nb 49%"}, {"frequency_cm-1": 282, "symmetry": "A1", "area_percent_of_strongest": 48, "kinetic_energy_and_motion": "O 87%"}, {"frequency_cm-1": 297, "symmetry": "E", "area_percent_of_strongest": 2, "kinetic_energy_and_motion": "O 79%, Nb 21%"}, {"frequency_cm-1": 313, "symmetry": "E", "area_percent_of_strongest": 5, "kinetic_energy_and_motion": "O 86%"}, {"frequency_cm-1": 317, "symmetry": "A1", "area_percent_of_strongest": 9, "kinetic_energy_and_motion": "O 73%, Nb 21%"}, {"frequency_cm-1": 329, "symmetry": "E", "area_percent_of_strongest": 4, "kinetic_energy_and_motion": "O 70%, Nb 29%"}, {"frequency_cm-1": 355, "symmetry": "A1", "area_percent_of_strongest": 4, "kinetic_energy_and_motion": "O 68%, Nb 31%"}, {"frequency_cm-1": 365, "symmetry": "E", "area_percent_of_strongest": 1, "kinetic_energy_and_motion": "O 94%"}, {"frequency_cm-1": 374, "symmetry": "E", "area_percent_of_strongest": 2, "kinetic_energy_and_motion": "O 76%, Nb 22%"}, {"frequency_cm-1": 392, "symmetry": "E", "area_percent_of_strongest": 2, "kinetic_energy_and_motion": "O 63%, Nb 37%"}, {"frequency_cm-1": 399, "symmetry": "A1", "area_percent_of_strongest": 5, "kinetic_energy_and_motion": "O 85%"}, {"frequency_cm-1": 419, "symmetry": "A1", "area_percent_of_strongest": 1, "kinetic_energy_and_motion": "O 61%, Nb 37%"}, {"frequency_cm-1": 427, "symmetry": "E", "area_percent_of_strongest": 2, "kinetic_energy_and_motion": "O 81%, Nb 19%; stretches Nb–O"}, {"frequency_cm-1": 461, "symmetry": "E", "area_percent_of_strongest": 5, "kinetic_energy_and_motion": "O 88%; stretches Nb–O"}, {"frequency_cm-1": 479, "symmetry": "A1", "area_percent_of_strongest": 4, "kinetic_energy_and_motion": "O 70%, Nb 29%"}, {"frequency_cm-1": 481, "symmetry": "E", "area_percent_of_strongest": 5, "kinetic_energy_and_motion": "O 94%; stretches Nb–O"}, {"frequency_cm-1": 498, "symmetry": "E", "area_percent_of_strongest": 2, "kinetic_energy_and_motion": "O 96%; stretches Nb–O"}, {"frequency_cm-1": 509, "symmetry": "A1", "area_percent_of_strongest": 2, "kinetic_energy_and_motion": "O 90%; stretches Nb–O"}, {"frequency_cm-1": 589, "symmetry": "A1", "area_percent_of_strongest": 8, "kinetic_energy_and_motion": "O 96%; stretches Nb–O"}, {"frequency_cm-1": 648, "symmetry": "A1", "area_percent_of_strongest": 100, "kinetic_energy_and_motion": "O 94%; stretches Nb–O"}, {"frequency_cm-1": 651, "symmetry": "E", "area_percent_of_strongest": 31, "kinetic_energy_and_motion": "O 91%; stretches Nb–O"}, {"frequency_cm-1": 691, "symmetry": "E", "area_percent_of_strongest": 2, "kinetic_energy_and_motion": "O 88%; stretches Nb–O"}, {"frequency_cm-1": 883, "symmetry": "E", "area_percent_of_strongest": 2, "kinetic_energy_and_motion": "O 93%; stretches Nb–O"}, {"frequency_cm-1": 935, "symmetry": "E", "area_percent_of_strongest": "<1", "kinetic_energy_and_motion": "O 95%; stretches Nb–O"}], "optical_modes_by_where_symmetry_allows_them": {"Raman and infrared": "16A1 + 26E", "neither Raman nor infrared": "10A2"}, "mean_electronic_permittivity": 5.49}, "structure": {"cell": {"a": 10.583, "c": 11.589}, "sites": [["Sn", "3a", 0, 0, 0], ["Sn", "3a", 0, 0, 0.2716], ["Sn", "3a", 0, 0, 0.6116], ["Nb", "18c", 0.0169, 0.3383, 0.1366], ["O", "9b", 0.0892, 0.9108, 0.1287], ["O", "9b", 0.1554, 0.8446, 0.789], ["O", "9b", 0.1799, 0.8201, 0.5136], ["O", "9b", 0.2339, 0.7661, 0.1764], ["O", "18c", 0.0499, 0.381, 0.9837]], "relaxed_in": "r²SCAN", "starting_structure": "a guess, made by putting other elements into another crystal's structure, and relaxing or resizing it with learned potentials"}, "ground_state": {"method": "r²SCAN", "program": "dft", "energy_above_hull_meV_per_atom": 30, "magnetic_order": "none"}, "notes_on_the_results": {"notes": ["Its lines under 50 cm⁻¹ aren't counted among the strongest, in the shares or in the efficiencies. They lie close to the laser's own line, and their areas go nearly as the inverse square of an unsure frequency. As calculated, and in percent of the strongest line above 50 cm⁻¹, the area is 139 at 33 cm⁻¹.", "In the vibration at 648 cm⁻¹, with the largest move of an atom taken as 0.1 Å, the first-order changes of length include −0.10 to +0.11 Å for Nb–O (1.82 to 2.18 Å long, and changing most at 1.82) and −0.04 to 0.00 Å for Sn–O (2.17 to 2.33 Å long, and changing most at 2.17).", "For the three strongest lines above 50 cm⁻¹, the sites with at least 15% of the kinetic energy are: O5 (81%) in the A1 line at 648 cm⁻¹; O2 (46%) and O4 (27%) in the A1 line at 282 cm⁻¹; O3 (44%), O5 (19%) and O2 (19%) in the E line at 651 cm⁻¹. An element's sites are numbered in the structure's order.", "With a least direct gap of only 2.44 eV in r²SCAN, the Raman strengths are rough, and in our test a gap of 1.2 eV gave ZnO the wrong strongest line. They grow fast as a gap narrows, so any error in the gap shows in them, and a laser of 2.33 eV that is near the real gap, or above it, gives other strengths, by resonance.", "The remaining notes are on the crystal's structure and ground state.", "The crystal lies 30 meV per atom above another structure of this formula, a measured one (COD 9004194) in space group C2/c."]}, "run_times": {"this_property": ["r²SCAN DFPT Γ-point phonons, permittivity and Born charges with their ground state (27 atoms, 54 k-points, further k-points of its own for the field's response): 1.7 min on 16 vCPUs (AMD EPYC).", "r²SCAN DFPT Raman tensors and χ⁽²⁾ with their ground state (27 atoms, 4×4×4 k-mesh, further k-points of its own for the field's response): 2.0 min on 16 vCPUs (AMD EPYC).", "Together these used 59 vCPU-minutes."]}}